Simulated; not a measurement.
{"formula": "Bi4FeS7", "space_group": "C2/m", "property": "effective masses", "method": {"name": "r²SCAN without spin–orbit coupling or phonons, as the bare bands' conductivity masses, averaged over each edge's carriers at 300 K", "program": "The DFT code and BoltzTraP2 26.3.1"}, "notes": ["A carrier's mass is the harmonic mean over directions.", "The distance to the next band is the least at one k-point, among the states within 0.1 eV of the edge.", "The moments are held in their order, which a real crystal may have lost at 300 K. Another order, even of nearly the same energy, can halve or double a heavy mass.", "Values are capped at 50 mₑ. A heavier mass is only rough, and the interpolation's noise can make it far too light.", "The remaining notes are on the crystal's structure and ground state.", "r²SCAN's large moments can open a gap in a chalcogenide or pnictide of Fe, Co or Ni that is really a metal, as FeSe is, though a real gap may also be over twice as wide.", "r²SCAN can choose the wrong magnetic order, or give one to a crystal that really has none."], "caution": "Some of these results are doubtful; see the notes after them.", "values": {"electron_mass_mₑ": 0.26, "electron_masses_by_direction_mₑ": {"along b": 0.14, "at 3° from a": 0.25, "at 3° from the normal to the ab plane": 2.2}, "electron_density_of_states_mass_mₑ": 0.4, "effective_density_of_conduction_states_at_300_K_per_cm3": 6.3e+18, "distance_to_the_next_conduction_band_of_its_spin_eV": 0.29, "hole_mass_mₑ": 28, "hole_masses_by_direction_mₑ": {"along b": 9.5, "at 2° from the normal to the bc plane": "over 50", "at 2° from c": "over 50"}, "hole_density_of_states_mass_mₑ": 14, "effective_density_of_valence_states_at_300_K_per_cm3": 1.4e+21, "distance_to_the_next_valence_band_of_its_spin_eV": 0.62}, "structure": {"cell": {"a": 12.749, "b": 3.984, "c": 11.937, "beta": 104.32}, "sites": [["Bi", "4i", 0.1203, 0, 0.4234], ["Bi", "4i", 0.3175, 0, 0.1562], ["Fe", "2a", 0, 0, 0], ["S", "2d", 0, 0.5, 0.5], ["S", "4i", 0.0306, 0, 0.8102], ["S", "4i", 0.2535, 0, 0.6396], ["S", "4i", 0.3535, 0, 0.9505]], "relaxed_in": "r²SCAN", "starting_structure": "a measured one from the Crystallography Open Database"}, "ground_state": {"method": "r²SCAN", "program": "dft", "energy_above_hull_meV_per_atom": 31, "magnetic_order": "antiferromagnetic"}, "notes_on_the_results": {"notes": ["Spin–orbit coupling, which is left out, takes much of r²SCAN's gap, so the real masses may be far from these, and even several times lighter.", "Holes: 9.51 mₑ along b, 390 at 2° from the normal to the bc plane and 2800 at 2° from c, with a harmonic mean of 27.8. Their density-of-states mass, with all bands and valleys, is 14.4 mₑ. At the edge's own wavevector, the next band of its spin lies 0.70 eV lower. Among the states within 0.1 eV of the edge, that vertical distance falls to about 0.62 eV.", "The gap of these bands, 0.63 eV, is well under HSE06's, 1.77, but HSE06 can overstate the gaps of such compounds, so either may be the nearer.", "The magnetic cell is twice as large as the crystal's primitive cell. That folds the bands, so the next band can be the same one, brought from another wavevector."], "on_the_method": {"known_error": "We have no test on magnets or on bands as narrow as its holes', whose masses depend strongly on the functional, and whose real carriers often hop as small polarons."}}, "run_times": {"this_property": ["r²SCAN single point with band energies, 7 runs (24 atoms, 80 k-points, spin-polarised): from 47 s (bands at 43 k-points) to 4.4 min (bands at 260 k-points) on 16 vCPUs, summing to 17 min.", "BoltzTraP2, band interpolation and Boltzmann transport (24 atoms, 8 bands, 559 irreducible k-points): 15 s on 4 vCPUs (AMD EPYC).", "Together these used 4.5 vCPU-hours."]}}